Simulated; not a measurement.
{"formula": "SrCaZn2In2", "space_group": "P-3m1", "property": "Bader charges", "method": {"name": "r²SCAN, with Bader's analysis of the density", "program": "our DFT code", "known_error": "In our tests on over 100 crystals, our DFT code's and VASP's mean charges of an element differed by 0.01 e in the median, and by about 0.3 e at most, in perchlorates, where our DFT code's match a calculation with all the electrons."}, "notes": ["A Bader charge is not an oxidation state: in a salt it's usually smaller, and in an alloy it also counts how the atoms share the space.", "Our own script averages the atoms' charges, and gives any maximum of the density on a bond between two like atoms of a non-metal or metalloid to those atoms.", "Electrons between the atoms, as in an electride, count as an atom's unless the density has a maximum there."], "structure": {"cell": {"a": 4.763, "c": 7.797}, "sites": [["Sr", "1a", 0, 0, 0], ["Ca", "1b", 0, 0, 0.5], ["Zn", "2d", "1/3", "2/3", 0.2944], ["In", "2d", "1/3", "2/3", 0.7136]], "relaxed_in": "r²SCAN", "starting_structure": "a calculated one from the Alexandria database"}, "values": {"mean_charges_e": {"Sr": 1.37, "Ca": 1.32, "Zn": -0.57, "In": -0.78}, "mean_basin_volumes_Å3": {"Sr": 21.9, "Ca": 14.1, "Zn": 25.0, "In": 33.6}}, "ground_state": {"method": "r²SCAN", "program": "our DFT code", "energy_above_hull_meV_per_atom": 9, "magnetic_order": "none"}, "run_times": {"this_property": ["Our DFT code, r²SCAN single point with Bader charges (6 atoms, 756 k-points): 17 s on 4 vCPUs (AMD EPYC)."]}}